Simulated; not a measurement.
{"material": "amorphous Ge₄₉Sb₁₂Se₃₉", "family": "infrared chalcogenide glasses", "design": {"base": "Ge", "second": "Se", "second_percent": 39, "third": "Sb", "third_percent": 12, "fourth": null, "fourth_percent": 0}, "nominal_atomic_percent": {"Ge": 49.0, "Sb": 12.0, "Se": 39.0}, "method": "One cell of this glass, which learned potentials quenched from the melt and DFT then relaxed. One cell's values scatter about the glass's. The melts were cooled under a load, which was chosen to bring six trial glasses near their measured densities. So fast a quench leaves more disorder than a real glass has, and the composition may really crystallise or unmix. VASP then calculated the cells in r²SCAN+rVV10 at one k-point, without spin. A cell counts as relaxed if no force is over 0.15 eV/Å. A learned potential proposes how the ions follow a strain or a field, and directions in which it slides are pinned. That can leave one cell's modulus a fifth too high. The moduli are Voigt's averages, an upper bound. Neighbours are counted within 0.4 Å of the sum of their covalent radii but not across four-membered rings, and their means are over the atoms. The mean bond length averages each kind of bond's median. The formation energy is from the elements' crystals and molecules, whose runs had their own cutoff and k-meshes, with no correction. The electrons' responses are plain r²SCAN's. The spectrum is of independent electrons on a finer mesh, with the empty bands raised by HSE06's shift. Tauc's line is fitted where α is 100,000 to 400,000 per cm. The index is at 1550 nm, from that spectrum alone. The index leaves out the defects' absorption, below the Tauc gap or under 0.25 eV in r²SCAN. A nearly gapless cell's index can be a fifth from the others'.", "check_against_measurements": {"summary": "Against measurements on chalcogenide films and glasses, this method's mean error, and its root-mean-square error in a change, were: density 3% low and 4% (32 cases, and 1 with no value); Young's modulus 14% low and 20% (32 cases); index 7% high and 11% (18 cases); dielectric constant κ 4% high and 24% (8 cases, and 2 with no value); Tauc gap 22% low and 29% (27 cases). Over amorphous materials of all sorts, they were 1% high and 2% for 50 bond lengths, and 1% high and 13% for 53 coordination numbers. Between like materials the Tauc gap did no better than predicting no change. There were too few cases to judge dielectric constant κ. No formation energy or thermal conductivity was compared.", "properties": {"density": {"bar": "met", "least_change_taken_as_resolved": "10%"}, "Young's modulus": {"bar": "missed, with an error in a change of 20%, against a bar of 13% and 44% for predicting no change", "least_change_taken_as_resolved": "22%"}, "refractive index": {"bar": "missed, with an error in a change of 11%, against a bar of 3.5% and 22% for predicting no change", "least_change_taken_as_resolved": "13%"}, "mean bond length": {"bar": "missed, with an error in a change of 2.7% among films, against a bar of 2% and 22% for predicting no change", "least_change_taken_as_resolved": "4%"}, "mean coordination number": {"bar": "missed, with an error in a change of 13% (15% among films), against a bar of 10% and 69% for predicting no change", "least_change_taken_as_resolved": "17%"}}, "failed": {"Tauc gap, between like materials": "an error in a change of 29%, against a bar of 9% and 24% for predicting no change"}}, "doubts": ["Its gap in r²SCAN is under 0.25 eV on the spectrum's finer mesh, and defect levels often inflate such a cell's ε∞, which here is 15.5."], "atoms_in_the_cell": {"Ge": 49, "Sb": 12, "Se": 39}, "density_g_per_cm3": 5.107, "youngs_modulus_gpa": 40.08, "mean_coordination": 3.12, "mean_bond_length_angstrom": 2.517, "formation_energy_ev_per_atom": -0.048, "refractive_index": 4.401, "tauc_gap_ev": 0.504, "bulk_modulus_gpa": 30.088, "shear_modulus_gpa": 15.681, "electronic_dielectric_constant": 15.498, "hse06_gap_between_levels_at_gamma_ev": 0.754, "failures": [], "structure_from_the_learned_potential": {"cubic_cell_side_angstrom": 13.827, "positions_angstrom": {"Ge": [[4.736, 10.195, 10.422], [8.04, 11.788, 3.046], [6.098, 10.096, 0.208], [1.668, 4.934, 11.712], [12.715, 1.144, 6.193], [2.296, 5.169, 3.547], [13.629, 8.585, 10.023], [4.602, 13.633, 1.679], [1.139, 2.441, 11.859], [7.119, 9.591, 10.401], [2.013, 6.801, 7.776], [8.834, 12.743, 12.978], [8.387, 5.652, 5.521], [11.856, 9.537, 2.119], [0.766, 1.039, 4.566], [8.089, 1.048, 0.35], [13.715, 4.578, 3.099], [0.792, 11.993, 6.468], [13.338, 7.208, 13.776], [12.342, 4.95, 9.417], [6.798, 2.696, 12.825], [5.469, 3.477, 4.377], [0.624, 6.228, 9.736], [4.943, 2.426, 11.151], [2.648, 1.321, 6.13], [5.731, 4.793, 0.079], [12.701, 2.656, 8.25], [5.004, 7.173, 5.17], [9.954, 2.629, 0.919], [8.743, 0.428, 7.876], [10.603, 2.758, 12.316], [12.086, 11.785, 0.884], [2.199, 4.992, 6.1], [8.222, 6.446, 7.903], [7.611, 8.843, 8.028], [10.373, 6.086, 2.321], [11.06, 0.812, 10.688], [5.308, 8.485, 7.271], [7.926, 11.952, 10.756], [10.702, 6.404, 4.792], [4.255, 6.947, 8.846], [6.202, 0.434, 8.011], [10.39, 6.603, 9.107], [7.426, 7.326, 11.378], [4.257, 4.019, 2.18], [8.697, 10.736, 6.808], [13.781, 2.183, 2.539], [11.352, 1.64, 2.729], [3.498, 11.307, 12.328]], "Sb": [[0.951, 11.982, 11.668], [4.318, 10.909, 7.739], [0.771, 12.722, 0.619], [10.467, 2.135, 5.196], [11.513, 10.513, 4.615], [11.421, 8.984, 8.487], [12.641, 8.226, 5.992], [6.417, 5.459, 9.636], [1.501, 9.34, 6.521], [13.441, 1.428, 13.824], [2.53, 13.315, 8.013], [3.451, 11.179, 2.535]], "Se": [[0.115, 8.448, 2.017], [9.114, 9.512, 4.552], [10.185, 2.308, 8.663], [3.679, 8.082, 10.866], [12.501, 12.854, 7.263], [4.156, 4.677, 11.833], [9.212, 13.669, 5.613], [10.134, 8.127, 1.122], [5.915, 10.22, 2.731], [11.189, 12.454, 12.528], [3.411, 1.922, 1.29], [5.491, 2.775, 8.863], [12.299, 5.101, 1.24], [3.249, 9.723, 0.341], [4.806, 1.295, 5.109], [6.985, 6.815, 3.912], [7.665, 3.358, 5.33], [13.558, 1.247, 10.095], [1.914, 3.114, 7.558], [12.389, 4.568, 5.132], [6.653, 7.096, 13.65], [3.019, 1.024, 11.34], [1.285, 10.179, 8.995], [9.643, 12.356, 9.139], [5.263, 12.699, 13.338], [8.6, 10.922, 0.673], [13.667, 9.609, 12.191], [9.818, 7.049, 11.406], [3.088, 7.468, 3.714], [6.437, 11.911, 6.515], [12.239, 4.492, 11.795], [6.884, 0.441, 2.354], [8.465, 3.499, 11.356], [4.675, 4.955, 6.209], [10.86, 13.111, 2.502], [1.658, 5.932, 0.025], [0.821, 12.567, 4.1], [6.019, 13.29, 10.252], [8.645, 4.51, 1.631]]}}, "structure_relaxed_by_dft": {"cubic_cell_side_angstrom": 13.81, "positions_angstrom": {"Ge": [[4.729, 10.242, 10.353], [8.042, 11.665, 2.871], [6.266, 9.857, 13.779], [1.64, 4.948, 11.77], [12.718, 1.152, 6.177], [2.44, 5.003, 3.591], [13.619, 8.598, 10.057], [4.569, 13.392, 1.626], [1.031, 2.487, 11.815], [7.129, 9.702, 10.346], [2.116, 6.62, 7.839], [8.814, 12.82, 12.869], [8.191, 5.733, 5.471], [11.911, 9.594, 2.133], [0.763, 0.986, 4.515], [7.938, 1.023, 0.327], [0.055, 4.511, 3.128], [0.733, 11.83, 6.429], [13.342, 7.206, 0.02], [12.327, 4.93, 9.459], [6.553, 2.721, 12.981], [5.426, 3.573, 4.494], [0.63, 6.239, 9.804], [4.836, 2.4, 11.151], [2.674, 1.277, 6.061], [5.547, 4.916, 0.206], [12.662, 2.648, 8.245], [4.879, 7.101, 5.187], [9.832, 2.595, 0.893], [8.57, 0.599, 7.797], [10.522, 2.739, 12.288], [12.063, 11.869, 0.921], [1.753, 4.844, 6.082], [8.143, 6.508, 7.911], [7.644, 8.973, 7.983], [10.319, 6.196, 2.362], [10.915, 0.88, 10.64], [5.347, 8.465, 7.222], [7.946, 12.02, 10.64], [10.425, 6.625, 4.839], [4.419, 6.915, 8.898], [5.944, 0.58, 7.963], [10.388, 6.556, 9.042], [7.578, 7.535, 11.392], [4.265, 3.757, 2.233], [8.663, 10.866, 6.683], [13.731, 2.162, 2.516], [11.297, 1.696, 2.698], [3.519, 11.372, 12.275]], "Sb": [[0.937, 12.008, 11.667], [4.382, 10.885, 7.655], [0.819, 12.724, 0.639], [10.525, 2.321, 5.181], [11.436, 10.327, 4.714], [11.509, 8.899, 8.405], [12.81, 8.045, 5.971], [6.567, 5.519, 9.848], [1.599, 9.111, 6.639], [13.387, 1.393, 13.8], [2.56, 13.217, 7.918], [3.645, 10.945, 2.533]], "Se": [[0.199, 8.512, 2.027], [9.283, 8.839, 4.575], [10.113, 2.442, 8.607], [3.682, 8.125, 10.848], [12.451, 12.829, 7.204], [4.086, 4.681, 11.81], [9.089, 0.183, 5.48], [10.265, 8.203, 1.017], [6.079, 9.98, 2.572], [11.208, 12.626, 12.526], [3.186, 1.564, 1.82], [5.351, 2.848, 8.867], [12.31, 5.141, 1.402], [3.334, 9.719, 0.25], [4.906, 1.339, 5.265], [6.726, 6.716, 3.794], [7.671, 3.398, 5.244], [13.407, 1.217, 10.128], [1.968, 2.997, 7.619], [13.098, 4.643, 5.397], [7.023, 7.474, 13.708], [2.845, 1.053, 11.155], [1.288, 10.144, 9.019], [9.518, 12.329, 8.84], [5.105, 12.978, 13.157], [8.716, 10.959, 0.546], [13.654, 9.64, 12.229], [9.956, 7.175, 11.343], [2.962, 7.377, 3.752], [6.409, 11.912, 6.308], [12.148, 4.534, 11.85], [6.855, 0.174, 2.406], [8.291, 3.105, 11.339], [4.666, 4.992, 6.323], [10.942, 13.131, 2.671], [1.698, 5.947, 0.097], [0.919, 12.489, 4.07], [5.995, 13.281, 10.192], [8.647, 4.604, 1.481]]}}, "run_times": ["melt and quench on a learned NEP in LAMMPS, and an anneal on PET-MAD-S 1.6, 6 runs (100 atoms): 762 to 1,292 s each on 4 vCPUs (AMD EPYC, Intel Xeon).", "r²SCAN+rVV10 relaxation in VASP, 6 runs (100 atoms): 373 to 1,110 s each on 16 vCPUs (AMD EPYC, Intel Xeon).", "r²SCAN response to a field in VASP, 2 runs (100 atoms): 2,475 to 3,101 s each on 16 vCPUs (AMD EPYC).", "r²SCAN+rVV10 force constants in VASP, 2 runs (100 atoms): 438 to 785 s each on 16 vCPUs (AMD EPYC).", "r²SCAN+rVV10 elastic constants in VASP, 6 runs (100 atoms): 702 to 1,877 s each on 16 vCPUs (AMD EPYC, Intel Xeon).", "HSE06 levels in VASP, 4 runs (100 atoms): 133 to 251 s each on 16 vCPUs (AMD EPYC, Intel Xeon).", "r²SCAN optical spectrum in VASP, 4 runs (100 atoms): 392 to 741 s each on 16 vCPUs (AMD EPYC, Intel Xeon).", "r²SCAN response to a field in VASP, with no result, 2 runs: 144 to 151 s each on 16 vCPUs (AMD EPYC)."]}